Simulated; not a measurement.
{"formula": "CdZnSe2", "space_group": "Cm", "property": "point defect", "of": {"defect": "Zn vacancy", "site": ["Zn", "2a", 0.4926, 0, 0.484]}, "method": {"name": "HSE06 supercell at one k-point, with the atoms held where r²SCAN+rVV10 left them after a search in PBEsol, and corrected for its size", "program": "VASP 6.6.1, with our DFT code for the band gap and the permittivities, and pydefect 0.10.1 for the correction", "known_error": "This sort of defect wasn't checked systematically, but donors' levels deeper than 0.1 eV were 0.3 eV from measured ones on average, and anion vacancies' 0.5 eV; it binds localised holes less deeply than our study in r²SCAN, by up to 2 eV in the widest gaps."}, "notes": ["Charges from +4 to −2 were calculated, in a supercell of 48 atoms whose images lie 11.0 Å apart. There, at one mean-value k-point, away from Γ, VASP relaxed 37 defect structures with PBEsol, and then, with r²SCAN+rVV10, the best at each charge that the defect held. A relaxation stops, often at its first step in the second functional, once it is predicted to gain under 4 meV more in the first or 8 meV in the second, and that gain is counted. One that runs out of steps may have up to 50 meV left. The size correction (after Kumagai and Oba) uses a static permittivity of 9.7 to 9.8 by axis. Of two sites it is on the one that is lowest at a charge of −2, by 0.00 eV in PBEsol. Its other charges were started only there, and on another site its levels may differ.", "Only the nearest neighbours are listed, so longer bonds may be left out.", "The remaining notes are on the crystal's structure and ground state.", "The gap in r²SCAN+rVV10 is typically 20 to 30% too narrow, by our tests."], "caution": "Some of these results are doubtful; see the notes after them.", "values": {"host_band_gap_eV": 1.85, "stable_charges": [2, 0, -2], "further_charges_may_be_stable": true, "transition_levels": [{"charges": "+2/0", "above_valence_band_eV": 0.26, "below_conduction_band_eV": 1.58}, {"charges": "0/-2", "above_valence_band_eV": 0.7, "below_conduction_band_eV": 1.15}]}, "structure": {"cell": {"a": 13.726, "b": 4.123, "c": 7.23, "beta": 99.62}, "sites": [["Cd", "2a", 0, 0, 0], ["Cd", "2a", 0.2438, 0, 0.7335], ["Zn", "2a", 0.4926, 0, 0.484], ["Zn", "2a", 0.7485, 0, 0.2447], ["Se", "2a", 0.1949, 0, 0.0709], ["Se", "2a", 0.4381, 0, 0.7878], ["Se", "2a", 0.6731, 0, 0.5285], ["Se", "2a", 0.9295, 0, 0.3179]], "relaxed_in": "r²SCAN+rVV10", "starting_structure": "a calculated one from the Alexandria database"}, "ground_state": {"method": "r²SCAN+rVV10", "program": "our DFT code", "energy_above_hull_meV_per_atom": 10, "magnetic_order": "none"}, "notes_on_the_results": {"notes": ["VASP then ran HSE06 on five of the defect's structures and on the perfect cell, with the atoms held. Those are the states that were stable in r²SCAN or might become so, and the hybrid hasn't tested any other charge. The valence-band top is the perfect cell's highest level, moved by r²SCAN's step from its k-point to the true top, and the gap of 1.8 eV is HSE06's by our DFT code.", "A hybrid can put a charge's structures and spins in another order than r²SCAN+rVV10 does, and tends to favour bonds between anions. So any other one that r²SCAN+rVV10 had relaxed was to be repeated too, if by r²SCAN+rVV10's differences of energy it would come within 0.2 eV of being stable in HSE06, within 0.5 eV at a charge that HSE06 hadn't yet run, or within 0.8 eV where it has more such bonds than r²SCAN+rVV10's choice. That added one run, at a charge of +2, but that changes none of the stable states. Three further states at a charge of +3 and +1 were left out, since r²SCAN+rVV10 holds their carriers only loosely. One of them may be stable all the same.", "As the Fermi level rises through the gap, the defect's charge goes from +2 to 0, then −2. (+2/0) lies 0.26 eV above the valence-band top and 1.58 eV below the conduction-band bottom. It takes more than one electron at once, and there the charge +1 lies at most 0.26 eV higher (which is what a free hole adds to the charge of 0), so the size of any negative U isn't known. (0/−2) lies 0.70 eV above the valence-band top and 1.15 eV below the conduction-band bottom. It takes more than one electron at once, but there the charge −1 lies 0.03 eV higher, so near that a negative U isn't shown.", "Counting from the valence-band top, the study from r²SCAN+rVV10's energies, in the same gap, has (+2/0) at 0.12 eV; (0/−1) unsettled at 0.26 eV; (−1/−2) at 0.85 eV. That study's energy at a charge of −1 isn't plain r²SCAN's, whose self-interaction tends to spread a carrier. The trapped hole's energy is taken from its orbital, as calculated in the same structure without that carrier.", "At a charge of −2, its 4 nearest Se (at first 2.44 to 2.47 Å away) move about 0.15 Å inwards. At a charge of 0, one Se atom nearby moves 1.0 Å towards the site, and then has 1 Se at 2.43 Å and 2 Cd at 2.67 Å, while one other Se atom moves 0.6 Å towards the site. At a charge of +2, one Se atom nearby moves 2.0 Å towards the site, and then has 2 Se at 2.40 Å.", "With self-interaction taken out, the study in r²SCAN traps a hole 0.85 eV from the valence-band top, at a charge of −1. Methods can differ by half an eV or more on such a carrier, even on one structure.", "At a charge of 0 or above, the vacancy's holes can bond the anions around it in many ways. So further starting structures brought those anions together, or moved one towards the empty site. The most promising new structures, if any, were also relaxed in r²SCAN+rVV10, and count where it finds them clearly lower. A still lower one isn't ruled out. That near the valence-band top, and at so high a charge, (+2/0) may not lie in the gap at all, given the error of the correction for the cell's size.", "The remaining notes are on the crystal's structure and ground state.", "Another structure of this formula, one built by analogy in space group I-42d, lies 5 meV per atom below the crystal."]}, "run_times": {"this_property": ["Our DFT code, r²SCAN single point, 2 runs (8 atoms): 9 s (48 k-points) and 24 s (200 k-points) on 4 vCPUs (AMD EPYC).", "Our DFT code, r²SCAN single point with band energies, 3 runs (8 atoms): from 8 s (48 k-points, bands at 5 k-points) to 26 s (48 k-points, bands at 108 k-points) on 4 vCPUs (AMD EPYC), summing to 51 s.", "Our DFT code, HSE06 single point (8 atoms, 80 k-points): 1.8 min on 16 vCPUs (AMD EPYC).", "Our DFT code, r²SCAN DFPT Γ-point phonons, permittivity and Born charges with their ground state (8 atoms, 128 k-points, 363-point k-mesh for the density and further k-points of its own for the field's response): 2.2 min on 16 vCPUs (AMD EPYC).", "pydefect, finite-size charge corrections, 47 runs: 2 to 7 s each on 4 vCPUs, summing to 1.8 min.", "Its runs, timed or not, include those on the perfect crystal, and the semilocal search for the defect's structures."]}}